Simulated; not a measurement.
{"formula": "Y3RhSn2", "space_group": "Pnma", "property": "magnetic ground state among collinear orders", "method": {"name": "r²SCAN", "program": "dft", "known_error": "On metals with no moment on V to Ni or in an f shell in our tests, it told rightly whether a magnet has a net moment or is an antiferromagnet in 4 of 7, gave moments to 7 of 18 that have no magnetic order, and made weak magnets' moments several times too large. Its competing phases and elements may have used any of our builds. Put on one zero, their energies agreed within 0.13 meV per atom in nine of ten, but about one magnetic run in fifty ended in another state."}, "notes": ["The moments are spins alone, and a site's is that within a sphere whose radius is about 0.4 of its atom's shortest bond.", "A label such as Y2 counts that element's sites, in the structure's order.", "The values with spin–orbit coupling rest on a further run, with no atom moved and the spins started along c. All the others leave it out.", "The polarisation is averaged over about 0.1 eV."], "caution": "Some of these results are doubtful; see the notes after them.", "values": {"magnetic_order": "ferromagnetic", "kind_of_order_is_decided_in_this_method": false, "net_moment_μB_per_formula_unit": 0.31, "magnetisation_T": 0.023, "site_moments_μB": {"Y2": 0.03, "Y3": 0.04}, "spin_polarisation_at_fermi_level_percent": 35, "with_spin_orbit": {"net_spin_moment_μB_per_formula_unit": 0.32}, "without_it_on_the_same_k_points": {"net_spin_moment_μB_per_formula_unit": 0.32}, "list_of_orders": [{"order": "parallel spins", "energy_meV_per_magnetic_atom": 0}, {"order": "no moments", "energy_meV_per_magnetic_atom": 2.9}]}, "structure": {"cell": {"a": 12.286, "b": 4.366, "c": 11.688}, "sites": [["Y", "4c", 0.0532, 0.25, 0.131], ["Y", "4c", 0.2387, 0.25, 0.7924], ["Y", "4c", 0.3794, 0.25, 0.0471], ["Rh", "4c", 0.1276, 0.25, 0.3696], ["Sn", "4c", 0.0005, 0.25, 0.6905], ["Sn", "4c", 0.3123, 0.25, 0.4994]], "relaxed_in": "r²SCAN", "starting_structure": "a calculated one from the Alexandria database"}, "ground_state": {"method": "r²SCAN", "program": "dft", "energy_above_hull_meV_per_atom": 0}, "notes_on_the_results": {"notes": ["By their coarse meshes of k-points, the list's energies can be several meV off.", "The magnetic order is undecided, since the lowest states are too close to rank with confidence. One of them has no moments, and the values are for another. DFT often gives a metal weak moments that the real one lacks, so this one's may not be real.", "No state is clearly lower than this one, of those found from 11 collinear starts. The list's distances and energies, per Y, are from rougher runs with fewer k-points, on the structure relaxed from parallel spins. With the two compared states relaxed and with the full k-points, the best other state lies 1.9 meV per Y higher. One rougher run, whose opposed spins are slight within the atomic spheres, ended 1.9 meV per Y above parallel spins, and isn't counted among the other states."]}}